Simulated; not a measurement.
{"reaction": "SbMe2(NEt2) → SbMe2 + NEt2", "what": "Loss of NEt2 from (diethylamido)dimethylantimony as a radical, in the gas", "ligands": {"Me": "methyl", "NEt2": "diethylamido"}, "about": "Each species is calculated as one uncharged molecule in vacuum, in its lowest form found, whatever its form in a real solid, liquid or vapour. Molecules are chosen to fill series, and some have never been made.", "series": ["Loss of NEt2 from MMe2(NEt2) as a radical, in the gas", "Loss of X from SbMe2X as a radical, in the gas", "Loss of NEt2 from Sb(NEt2)Z2 as a radical, in the gas"], "method": {"program": "The DFT code, in Gaussian basis sets, with all electrons and scalar relativity (X2C).", "structures": "Shapes, conformers and spins were searched with the learned potential OrbMol-v2. The lowest few of each spin were then relaxed in PBE0-D3(BJ), which also gave the harmonic vibrations. That used x2c-TZVPPall on C and H, and the energies' basis on other atoms.", "energies": "Single points on those structures, each with a search for lower electronic states, in x2c-TZVPPall (quadruple zeta from K on) with added diffuse functions, and with no counterpoise correction. Open shells are unrestricted, and so is a singlet where that lowers it. Each species has the spin that is lowest in ωB97M-V, which is the main method. ωB97M(2) is a double hybrid.", "CCSD(T)": "On restricted Hartree–Fock orbitals, in x2c-TZVPPall, plus MP2's change on going to x2c-QZVPPall with added diffuse functions. Hf to Hg instead have cc-pwCVTZ-PP and cc-pwCVQZ-PP, with core potentials. The valence is correlated, with any shells just under it, and the rest is frozen. It isn't extrapolated to a complete basis.", "thermal_terms": "An ideal gas at 1 bar, of rigid rotors with PBE0-D3(BJ)'s unscaled harmonic vibrations. The entropy of modes under about 100 cm⁻¹ is damped by Grimme's formula. Only one conformer counts, so entropies and free energies of floppy molecules are rough. All the methods share these terms, and the spin–orbit shift.", "charges_and_bond_orders": "Intrinsic charges and spin populations come from the DFT code's own form of intrinsic atomic orbitals, and bond orders are Wiberg–Mayer indices in similar orbitals.", "spin_orbit_coupling": "Its shift is that of self-consistent two-component PBE0, in a triple-zeta basis with spin–orbit core potentials on heavy atoms. A light degenerate radical has its first-order lowering instead, and a free F, Cl or Br atom has its hydride's shift plus that lowering (an atom's from the DFT code's built-in PBE atom)."}, "check_against_measurements": "This reaction counts as unchecked, as the check had too few cases like it. On 36 measured main-group bond enthalpies (nearly all to H, halogens or alkyls, and none of them to Ga or In), ωB97M-V is off by a mean of 10 kJ/mol (3.1%), and passes the marks that were set beforehand.", "check_of_the_search": "Of 139 random reactions that were searched again, with 2.5 times the effort and other random starts, 0 of 263 species and 2 of 32 saddles came out over 4 kJ/mol lower. The largest fall in a barrier was 41 kJ/mol (13%). The reaction enthalpies moved by a mean of 0.1 kJ/mol (0.04%). That leaves out 1 whose repeat hadn't ended.", "products_less_reactants": {"enthalpy_at_298_K_kJ_per_mol": {"ωB97M-V": 213.6, "PBE0-D3(BJ)": 204.2, "r²SCAN-D4": 189.8, "ωB97M(2)": 225.0, "CCSD(T)": 221.7}, "agreement": "The 5 values agree on its sign. They span 35 kJ/mol, or 16% of ωB97M-V's.", "its_parts_kJ_per_mol": {"ωB97M-V electronic energy": 226.1, "spin–orbit shift": -1.0, "PBE0-D3(BJ) zero-point energy": -12.9, "heating to 298 K": 1.4}, "PBE0-D3(BJ)_entropy_at_298_K_J_per_mol_K": 184, "ωB97M-V_Gibbs_energy_at_1_bar_kJ_per_mol": {"298 K": 159, "500 K": 121, "700 K": 83}, "D3(BJ)_dispersion's_part_of_PBE0's_value_kJ_per_mol": 22.3}, "the_broken_bond_in_PBE0-D3(BJ)": {"ligand": "NEt2", "distances_Å": {"Sb–N": 2.028}, "bond_order": 0.86, "relaxed_force_constant_N_per_m": 244, "ligand's_intrinsic_charge_e": -0.35, "ligand's_Bader_charge_e": -0.54, "electronic_energy_to_part_the_unrelaxed_fragments_kJ_per_mol": 232, "their_relaxation_afterwards_kJ_per_mol": {"the rest": -1, "the ligand": -16}}, "ceilings_on_the_rate": {"method": "A rough ceiling, as no path was searched: the equilibrium constant, times the rate at which the two products would rejoin if every collision of hard spheres 5 Å across did so, and at most kT/h. A barrier to rejoining, a change of spin or the need to line up makes the real rate lower, perhaps by powers of ten. It's the forward rate alone, in the high-pressure limit, so a small molecule at a reactor's pressure can be far slower, and a surface far faster. The rates aren't checked against measurements, and an error of 10 kJ/mol changes one 8-fold at 300 °C. The methods share their entropies, whose error can be tenfold too, and isn't in the spread.", "200 °C": {"log10_of_the_rate_per_s": {"ωB97M-V": -4.1, "PBE0-D3(BJ)": -3.1, "r²SCAN-D4": -1.5, "ωB97M(2)": -5.4, "CCSD(T)": -5.0}, "spread_across_methods_in_powers_of_ten": 3.9, "in_ωB97M-V": {"set_by": "the products' parting", "ΔH_kJ_per_mol": 212, "log10_of_the_prefactor_of_exp(−ΔH/RT)_per_s": 19.3}}, "300 °C": {"log10_of_the_rate_per_s": {"ωB97M-V": 0.0, "PBE0-D3(BJ)": 0.8, "r²SCAN-D4": 2.1, "ωB97M(2)": -1.1, "CCSD(T)": -0.8}, "spread_across_methods_in_powers_of_ten": 3.2, "in_ωB97M-V": {"set_by": "the products' parting", "ΔH_kJ_per_mol": 211, "log10_of_the_prefactor_of_exp(−ΔH/RT)_per_s": 19.2}}, "400 °C": {"log10_of_the_rate_per_s": {"ωB97M-V": 2.8, "PBE0-D3(BJ)": 3.5, "r²SCAN-D4": 4.7, "ωB97M(2)": 1.9, "CCSD(T)": 2.2}, "spread_across_methods_in_powers_of_ten": 2.7, "in_ωB97M-V": {"set_by": "the products' parting", "ΔH_kJ_per_mol": 209, "log10_of_the_prefactor_of_exp(−ΔH/RT)_per_s": 19.1}}}, "species": [{"species": "SbMe2(NEt2)", "name": "(diethylamido)dimethylantimony", "formula": "C6H16NSb", "spin": "singlet", "starts_relaxed": {"by the learned potential": 32, "by DFT, until clearly higher": 3}, "in_PBE0-D3(BJ)": {"bonds_to_the_centre": [{"ligand": "Me", "count": 1, "distances_Å": {"Sb–C": 2.161}, "bond_order": 0.91, "relaxed_force_constant_N_per_m": 200, "ligand's_intrinsic_charge_e": -0.27}, {"ligand": "Me", "count": 1, "distances_Å": {"Sb–C": 2.149}, "bond_order": 0.93, "relaxed_force_constant_N_per_m": 210, "ligand's_intrinsic_charge_e": -0.25}, {"ligand": "NEt2", "count": 1, "distances_Å": {"Sb–N": 2.028}, "bond_order": 0.86, "relaxed_force_constant_N_per_m": 244, "ligand's_intrinsic_charge_e": -0.35}], "angles_degrees": {"C–Sb–C": [94], "C–Sb–N": [96, 100]}, "centre's_charge_e": {"intrinsic": 0.87, "Bader": 1.28}, "dipole_moment_D": 0.63, "highest_filled_level_eV": -5.87, "orbital_gap_eV": 5.61, "zero_point_energy_kJ_per_mol": 553.1, "entropy_at_298_K_J_per_mol_K": 475, "strongest_harmonic_infrared_bands_[cm⁻¹,km/mol]": [[1042, 53], [1223, 74], [3041, 53], [3113, 75], [3125, 63]], "atoms_Å": "Sb 0.000 0.000 0.000; C -0.401 -0.983 1.882; H 0.537 -1.344 2.306; H -0.865 -0.292 2.585; H -1.064 -1.832 1.718; C 0.960 1.682 0.932; H 1.155 2.450 0.185; H 1.905 1.359 1.368; H 0.327 2.093 1.719; C -3.350 -0.898 -0.993; C -2.625 0.395 -1.344; N -1.778 0.929 -0.297; C -2.479 1.600 0.777; C -2.810 3.047 0.445; H -2.633 -1.702 -0.808; H -3.962 -0.784 -0.096; H -4.006 -1.215 -1.807; H -2.013 0.230 -2.236; H -3.360 1.159 -1.626; H -3.402 1.065 1.043; H -1.865 1.582 1.681; H -3.426 3.117 -0.454; H -1.894 3.612 0.266; H -3.359 3.520 1.263"}}, {"species": "SbMe2", "name": "dimethylantimony", "formula": "C2H6Sb", "spin": "doublet", "⟨S²⟩_in_ωB97M-V": 0.754, "starts_relaxed": {"by the learned potential": 16, "by DFT, until clearly higher": 1}, "in_PBE0-D3(BJ)": {"bonds_to_the_centre": [{"ligand": "Me", "count": 2, "distances_Å": {"Sb–C": 2.16}, "bond_order": 0.97, "relaxed_force_constant_N_per_m": 205, "ligand's_intrinsic_charge_e": -0.23}], "angles_degrees": {"C–Sb–C": [93]}, "centre's_charge_e": {"intrinsic": 0.46, "Bader": 0.7}, "centre's_intrinsic_spin_population": 1.01, "dipole_moment_D": 0.82, "highest_filled_level_eV": -5.53, "orbital_gap_eV": 3.17, "zero_point_energy_kJ_per_mol": 187.7, "entropy_at_298_K_J_per_mol_K": 322, "strongest_harmonic_infrared_bands_[cm⁻¹,km/mol]": [[522, 40], [838, 24], [1455, 16], [3054, 23], [3163, 12]], "atoms_Å": "Sb 0.000 0.000 0.000; C 1.793 -0.312 -1.163; H 2.605 0.291 -0.754; H 2.077 -1.364 -1.120; H 1.621 -0.027 -2.200; C 0.912 -0.697 1.830; H 0.193 -0.646 2.646; H 1.244 -1.728 1.705; H 1.774 -0.073 2.070"}}, {"species": "NEt2", "name": "diethylaminyl radical", "formula": "C4H10N", "smiles": "CC[N]CC", "spin": "doublet", "⟨S²⟩_in_ωB97M-V": 0.754}], "run_times": ["search over shapes, conformers and spins, with the learned potential OrbMol-v2, 3 runs (9 to 24 atoms): 25 to 184 s each on 4 vCPUs (AMD EPYC).", "PBE0-D3(BJ) relaxations and vibrations, in the DFT code (24 atoms): 392 s on 8 vCPUs (AMD EPYC).", "single points in four functionals, with PBE0's charges and bond orders, in the DFT code (24 atoms): 185 s on 8 vCPUs (AMD EPYC).", "PBE0-D3(BJ) relaxations and vibrations, in the DFT code, 2 runs (9 to 15 atoms): 48 to 82 s each on 4 vCPUs (AMD EPYC).", "single points in four functionals, with PBE0's charges and bond orders, in the DFT code, 2 runs (9 to 15 atoms): 64 to 71 s each on 4 vCPUs (AMD EPYC).", "PBE0 single points without and with spin–orbit coupling, in the DFT code (24 atoms): 22 s on 8 vCPUs (AMD EPYC).", "CCSD(T) in a triple-zeta basis, and MP2 in a quadruple-zeta one, in the DFT code (24 atoms): 559 s on 32 vCPUs (Intel Xeon).", "PBE0 single points without and with spin–orbit coupling, in the DFT code, 2 runs (9 to 15 atoms): 20 to 57 s each on 4 vCPUs (AMD EPYC).", "CCSD(T) in a triple-zeta basis, and MP2 in a quadruple-zeta one, in the DFT code (9 atoms): 71 s on 8 vCPUs (Intel Xeon).", "CCSD(T) in a triple-zeta basis, and MP2 in a quadruple-zeta one, in the DFT code (15 atoms): 129 s on 16 vCPUs (AMD EPYC).", "PBE0-D3(BJ) single points of the two unrelaxed fragments, in the DFT code (9 atoms): 7 s on 8 vCPUs (AMD EPYC)."]}